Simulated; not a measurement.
{"material": "amorphous SiO₂/largely crystalline HfO₂ with an oxide layer of 50% Nb and 50% P", "family": "dipole layers between amorphous silica and largely crystalline hafnia", "design": {"dopant": "P", "codopant": "Nb", "share": 50}, "added_cations_1e14_per_cm2": {"Nb": 3.63, "P": 3.63}, "method": "Learned potentials made this structure. NEP89 quenched the two films, and PET-MAD relaxed them, and then, with every mass set to 25 u, melted the middle of the stack at 5000 K, held it at 3200 K for 4.5 ps, cooled it to 1400 K in 9 ps and then to 100 K, and relaxed it. r²SCAN at 500 eV (PAW, Γ point, dipole correction) then relaxed it for up to 12 steps, towards 0.12 eV/Å. Atoms tagged 0 stayed where the potentials put them, and those tagged 2 moved as one body. The undoped stacks' and crystalline oxides' values were calculated beforehand in the DFT code, with the same PAW files. A threshold shift is the vacuum step of a blank, which is the same stack with a layer of HfO₂, less this stack's. In trials with P alone, no chain of bonds joined the silica to the hafnia in 3 of 16 cells. The shift of such a cell is that of two separate faces with the oxide between them, and not of a bonded gate stack.", "check_against_measurements": "This method missed its check: for six elements, differences between mean shifts were 0.32 V off, where 0.25 was allowed and predicting no change gives 0.44. That supports a large change's direction, and not its size. The other quantities are unchecked. No measured shift was compared for Nb. No measured shift was compared for P.", "limits": "There is no silicon channel, gate metal or fixed charge, and the layer was put at the interface by hand. The potentials have no explicit long-range electrostatics. PET-MAD's energies favour large dipoles more than r²SCAN's do, so it probably exaggerates differences between layers. The slab's free faces can set its gap. The melt's height is fixed by an assumed volume for each oxide, which the added thickness mostly repeats.", "note": "This is one small glass. Its step scatters from glass to glass by 0.6 to 1.2 V, depending on the layer, so only the mean of many is a prediction. A state's shares are as the DFT code divides it among the atoms, and another division would give other shares.", "zero_of_the_shifts": "The blank only adds HfO₂ to HfO₂, which should shift nothing, yet its vacuum step lies 0.26 ± 0.05 V from that of the stack with no layer, for an unknown cause. So the zero of these shifts is unsure by about that much, and those from the blank were mostly more negative than the measured ones.", "threshold_shift_of_all_cells_V": {"mean": -0.368, "standard_error": 0.099, "cells": 125, "mean_from_the_stack_with_no_layer": -0.098}, "r2SCAN": {"vacuum_step_hafnia_less_silica_eV": -0.506, "slab_gap_eV": 2.592, "highest_filled_state_shares": {"O": 0.94, "Si": 0.0, "Hf": 0.06, "P": 0.0, "Nb": 0.0}, "lowest_empty_state_shares": {"O": 0.32, "Si": 0.0, "Hf": 0.05, "P": 0.0, "Nb": 0.62}, "threshold_shift_V": -0.922, "largest_force_left_eV_per_angstrom": 0.046, "dopants": {"Nb": {"effective_coordination_number": 4.47, "oxygen_bond_angstrom": 1.893, "share_of_its_oxygens_on_Si": 0.19, "share_of_its_oxygens_on_Hf": 0.56}, "P": {"effective_coordination_number": 3.83, "oxygen_bond_angstrom": 1.533, "share_of_its_oxygens_on_Si": 0.0, "share_of_its_oxygens_on_Hf": 0.71}}, "Si_O_Si_bridges": 46, "oxygens_on_one_Si": 4, "O_O_bonds": 0}, "structure_from_the_learned_potentials": {"cell_angstrom": [10.5, 10.5, 30.0], "elements": "O Si Si Si O O O Si O O O Si Si O Si O Si Si Si O Si O O Si O O O Si Si O O O O O Si O O Si O O Si O O O O Si O O Si O O O O Si O Si O O O Si Si O O Si O O O O O O O O O O O O O O O Hf O O O Hf O O O Hf O O Hf O Hf O O O O Hf O O O Hf O O Hf O O Hf Hf Hf O O O Hf O Hf O O O O O Hf Hf Hf Hf O O O Hf Hf O O Hf O O O Hf Hf Hf O Hf O O O O P Nb P O O O Nb O O O P P O O O O O O O O O O O O Nb O Nb", "tags": "0011110000011011100100011010011000111010011111001101010011111000110111101221211111121212122121112112222112212112212122121212211112221222112122211111111111111111111111111111", "positions_angstrom": [[3.377, 3.662, 5.849], [4.443, 4.417, 6.833], [7.136, 6.547, 9.016], [3.623, 1.049, 12.322], [7.658, 5.13, 14.921], [2.062, 8.904, 11.541], [4.053, 10.207, 8.298], [3.452, 9.07, 7.295], [10.32, 10.194, 5.663], [0.429, 7.787, 6.946], [9.6, 4.135, 7.16], [3.649, 8.799, 11.902], [4.805, 10.352, 9.754], [0.727, 4.237, 5.205], [3.796, 3.613, 14.052], [4.168, 0.982, 10.755], [0.916, 7.795, 11.256], [1.226, 7.245, 8.294], [0.24, 4.218, 8.279], [3.224, 4.775, 13.052], [5.361, 7.169, 6.777], [0.87, 9.965, 8.118], [9.397, 2.346, 5.172], [8.411, 8.133, 11.422], [0.718, 1.3, 9.947], [4.699, 8.564, 6.391], [8.33, 1.738, 10.615], [9.644, 3.925, 5.574], [10.428, 0.563, 8.793], [9.964, 8.111, 11.878], [9.072, 10.277, 9.232], [4.219, 6.012, 6.71], [7.773, 5.666, 7.805], [6.551, 6.678, 5.785], [1.321, 2.249, 11.106], [5.207, 3.436, 10.696], [9.897, 3.81, 9.596], [0.819, 9.331, 6.617], [4.197, 2.242, 13.263], [2.749, 7.837, 8.133], [1.814, 3.294, 6.052], [7.665, 7.323, 12.634], [2.04, 1.358, 12.218], [3.96, 10.056, 12.892], [5.086, 4.109, 14.888], [3.083, 5.964, 11.985], [6.019, 4.172, 6.44], [0.948, 5.666, 8.391], [7.862, 0.24, 10.202], [6.384, 0.213, 9.528], [9.992, 1.498, 7.539], [8.124, 7.447, 9.955], [1.41, 1.772, 5.642], [3.828, 3.983, 9.953], [2.364, 9.515, 6.167], [7.235, 5.285, 6.295], [3.907, 7.3, 12.493], [2.445, 3.227, 10.417], [0.632, 7.77, 9.684], [9.157, 3.113, 10.873], [6.39, 4.45, 11.169], [4.112, 3.984, 8.358], [5.928, 7.349, 8.305], [10.37, 1.303, 5.958], [6.426, 5.529, 10.009], [10.483, 2.908, 11.811], [1.483, 3.366, 7.65], [7.854, 9.658, 11.42], [4.598, 8.956, 10.584], [7.943, 4.023, 11.464], [3.602, 5.5, 10.521], [8.346, 4.826, 5.179], [3.613, 1.352, 19.111], [3.405, 5.316, 23.011], [10.404, 0.065, 23.008], [6.746, 1.24, 19.234], [6.904, 7.844, 22.82], [10.424, 9.963, 19.479], [0.518, 6.375, 15.693], [3.443, 8.034, 20.732], [5.288, 3.94, 20.621], [1.194, 4.464, 17.635], [5.716, 1.132, 16.935], [10.405, 3.842, 24.396], [5.227, 9.203, 20.463], [8.653, 2.549, 24.768], [5.156, 6.683, 20.995], [1.654, 1.179, 23.29], [10.38, 9.712, 16.272], [5.153, 7.801, 24.776], [3.405, 3.841, 24.393], [5.423, 6.94, 17.837], [5.156, 1.178, 23.29], [1.774, 9.222, 21.002], [1.545, 6.733, 21.068], [8.039, 4.158, 20.592], [3.403, 2.59, 22.807], [8.526, 0.184, 19.539], [5.095, 1.459, 21.24], [1.658, 4.989, 24.827], [3.404, 0.063, 23.004], [8.654, 6.434, 23.307], [1.654, 2.548, 24.761], [1.586, 0.583, 17.509], [6.679, 3.714, 16.025], [8.655, 10.245, 24.824], [10.405, 5.318, 23.015], [6.833, 7.97, 20.56], [10.403, 9.098, 24.403], [1.82, 0.216, 19.515], [3.203, 6.723, 19.117], [5.154, 2.547, 24.762], [10.397, 2.594, 22.809], [6.7, 8.172, 16.854], [5.155, 4.988, 24.826], [0.013, 8.258, 20.708], [10.395, 7.845, 22.821], [8.652, 7.802, 24.782], [3.269, 6.102, 16.465], [6.903, 2.592, 22.808], [7.055, 1.876, 15.041], [8.654, 1.182, 23.293], [6.77, 2.55, 20.78], [5.156, 6.43, 23.304], [6.906, 3.841, 24.395], [8.541, 9.041, 20.832], [7.116, 9.16, 18.674], [8.227, 0.8, 16.986], [5.107, 0.1, 18.789], [3.404, 9.097, 24.399], [6.906, 5.317, 23.012], [1.656, 10.244, 24.821], [1.548, 5.214, 19.611], [5.153, 10.244, 24.822], [1.652, 7.802, 24.774], [8.656, 4.99, 24.828], [5.036, 5.262, 19.114], [3.428, 2.785, 20.671], [6.904, 9.096, 24.402], [1.802, 3.991, 21.001], [1.654, 6.431, 23.304], [6.905, 0.064, 23.008], [3.402, 7.842, 22.819], [8.847, 6.55, 21.167], [1.895, 1.386, 21.07], [0.933, 0.404, 16.152], [3.562, 7.878, 17.493], [8.585, 5.452, 20.058], [8.448, 1.293, 21.145], [5.929, 7.307, 15.085], [9.9, 5.204, 19.371], [1.841, 5.036, 16.088], [9.668, 1.821, 18.596], [5.869, 5.157, 12.535], [0.239, 7.528, 18.658], [9.277, 2.014, 17.16], [6.882, 0.748, 16.041], [1.746, 0.397, 14.949], [3.344, 4.219, 19.055], [1.999, 8.334, 16.682], [2.525, 3.541, 15.097], [8.621, 3.307, 16.793], [6.016, 4.188, 17.765], [10.396, 1.71, 16.115], [1.515, 6.398, 11.855], [8.634, 7.628, 16.649], [7.429, 6.231, 19.326], [3.232, 9.242, 18.983], [4.833, 9.249, 17.111], [6.704, 6.245, 13.838], [6.922, 9.825, 15.556], [10.489, 7.845, 16.849]]}, "structure_after_r2SCAN": {"cell_angstrom": [10.5, 10.5, 30.0], "elements": "O Si Si Si O O O Si O O O Si Si O Si O Si Si Si O Si O O Si O O O Si Si O O O O O Si O O Si O O Si O O O O Si O O Si O O O O Si O Si O O O Si Si O O Si O O O O O O O O O O O O O O O Hf O O O Hf O O O Hf O O Hf O Hf O O O O Hf O O O Hf O O Hf O O Hf Hf Hf O O O Hf O Hf O O O O O Hf Hf Hf Hf O O O Hf Hf O O Hf O O O Hf Hf Hf O Hf O O O O P Nb P O O O Nb O O O P P O O O O O O O O O O O O Nb O Nb", "tags": "0011110000011011100100011010011000111010011111001101010011111000110111101221211111121212122121112112222112212112212122121212211112221222112122211111111111111111111111111111", "positions_angstrom": [[3.377, 3.662, 5.849], [4.443, 4.417, 6.833], [7.126, 6.532, 9.02], [3.642, 1.014, 12.297], [7.774, 4.945, 14.857], [2.055, 8.873, 11.551], [4.053, 10.207, 8.298], [3.452, 9.07, 7.295], [10.32, 10.194, 5.663], [0.429, 7.787, 6.946], [9.6, 4.135, 7.16], [3.641, 8.764, 11.905], [4.81, 10.31, 9.752], [0.727, 4.237, 5.205], [3.878, 3.55, 14.008], [4.16, 0.945, 10.729], [0.916, 7.76, 11.261], [1.226, 7.245, 8.294], [0.24, 4.218, 8.279], [3.243, 4.74, 13.07], [5.361, 7.169, 6.777], [0.87, 9.965, 8.118], [9.397, 2.346, 5.172], [8.404, 8.077, 11.454], [0.719, 1.287, 9.955], [4.699, 8.564, 6.391], [8.342, 1.695, 10.643], [9.644, 3.925, 5.574], [10.428, 0.563, 8.793], [9.965, 8.066, 11.883], [9.078, 10.266, 9.229], [4.219, 6.012, 6.71], [7.773, 5.666, 7.805], [6.551, 6.678, 5.785], [1.328, 2.236, 11.113], [5.208, 3.388, 10.664], [9.894, 3.781, 9.585], [0.819, 9.331, 6.617], [4.283, 2.211, 13.176], [2.749, 7.837, 8.133], [1.814, 3.294, 6.052], [7.681, 7.245, 12.66], [2.061, 1.353, 12.223], [3.965, 10.027, 12.878], [5.194, 4.028, 14.818], [3.09, 5.932, 12.002], [6.019, 4.172, 6.44], [0.948, 5.666, 8.391], [7.874, 0.197, 10.218], [6.392, 0.164, 9.548], [9.992, 1.498, 7.539], [8.111, 7.41, 9.977], [1.41, 1.772, 5.642], [3.83, 3.964, 9.95], [2.364, 9.515, 6.167], [7.235, 5.285, 6.295], [3.901, 7.271, 12.501], [2.442, 3.209, 10.405], [0.632, 7.762, 9.686], [9.161, 3.081, 10.869], [6.385, 4.41, 11.136], [4.112, 3.984, 8.358], [5.928, 7.349, 8.305], [10.37, 1.303, 5.958], [6.411, 5.484, 9.972], [10.488, 2.897, 11.809], [1.483, 3.366, 7.65], [7.866, 9.611, 11.431], [4.58, 8.918, 10.576], [7.94, 3.992, 11.44], [3.613, 5.471, 10.536], [8.346, 4.826, 5.179], [3.661, 1.071, 19.106], [3.491, 4.972, 23.006], [10.49, -0.28, 23.003], [6.845, 0.938, 19.237], [6.99, 7.499, 22.816], [10.497, 9.639, 19.465], [0.559, 6.064, 15.745], [3.517, 7.725, 20.747], [5.386, 3.605, 20.564], [1.272, 4.076, 17.645], [5.719, 0.829, 17.004], [10.491, 3.498, 24.392], [5.309, 8.868, 20.482], [8.739, 2.204, 24.764], [5.233, 6.352, 20.989], [1.74, 0.834, 23.286], [10.41, 9.426, 16.366], [5.24, 7.456, 24.772], [3.491, 3.496, 24.389], [5.498, 6.668, 17.844], [5.242, 0.833, 23.286], [1.839, 8.907, 21.012], [1.625, 6.404, 21.067], [8.134, 3.825, 20.574], [3.489, 2.245, 22.803], [8.608, -0.139, 19.551], [5.181, 1.112, 21.208], [1.744, 4.644, 24.823], [3.49, -0.282, 23.0], [8.74, 6.09, 23.303], [1.74, 2.204, 24.757], [1.658, 0.321, 17.494], [6.78, 3.535, 15.96], [8.741, 9.9, 24.82], [10.491, 4.974, 23.011], [6.916, 7.637, 20.576], [10.49, 8.753, 24.399], [1.877, -0.091, 19.513], [3.279, 6.438, 19.123], [5.241, 2.202, 24.758], [10.483, 2.249, 22.805], [6.758, 7.926, 16.893], [5.241, 4.643, 24.822], [0.095, 7.942, 20.728], [10.482, 7.5, 22.817], [8.738, 7.457, 24.778], [3.307, 5.775, 16.537], [6.989, 2.247, 22.804], [6.996, 1.644, 15.083], [8.74, 0.837, 23.289], [6.865, 2.228, 20.79], [5.243, 6.085, 23.3], [6.992, 3.496, 24.391], [8.623, 8.714, 20.846], [7.204, 8.858, 18.699], [8.237, 0.567, 16.982], [5.17, -0.167, 18.864], [3.491, 8.752, 24.395], [6.993, 4.972, 23.008], [1.742, 9.899, 24.817], [1.609, 4.889, 19.611], [5.24, 9.899, 24.818], [1.738, 7.457, 24.77], [8.742, 4.645, 24.824], [5.1, 4.966, 19.096], [3.498, 2.476, 20.669], [6.991, 8.751, 24.398], [1.849, 3.66, 20.988], [1.741, 6.086, 23.3], [6.992, -0.281, 23.003], [3.488, 7.497, 22.815], [8.929, 6.213, 21.156], [1.98, 1.06, 21.072], [0.952, 0.111, 16.169], [3.618, 7.595, 17.515], [8.66, 5.127, 20.042], [8.535, 0.957, 21.152], [5.951, 7.081, 15.104], [9.96, 4.895, 19.325], [1.888, 4.723, 16.114], [9.709, 1.538, 18.6], [5.864, 5.109, 12.496], [0.326, 7.206, 18.677], [9.309, 1.748, 17.169], [6.871, 0.504, 16.086], [1.697, 0.077, 14.921], [3.412, 3.931, 19.073], [2.06, 8.024, 16.688], [2.626, 3.323, 15.035], [8.677, 3.053, 16.787], [6.058, 3.945, 17.676], [10.424, 1.423, 16.127], [1.52, 6.358, 11.844], [8.684, 7.334, 16.683], [7.487, 5.898, 19.33], [3.294, 8.95, 19.012], [4.887, 8.97, 17.166], [6.764, 6.086, 13.845], [6.948, 9.587, 15.582], [10.539, 7.538, 16.88]]}, "run_times": ["melt and quench of 2 cells with the learned potential PET-MAD, 64 runs (172 atoms): 2,159 to 6,848 s each on 4 vCPUs (AMD EPYC, Intel Xeon).", "r²SCAN relaxation, 127 runs (172 atoms): 137 to 785 s each on 16 vCPUs (AMD EPYC, Intel Xeon).", "HSE06 single point, 4 runs (172 atoms): 536 to 922 s each on 16 vCPUs (AMD EPYC, Intel Xeon)."]}